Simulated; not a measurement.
{"formula": "HfVGe", "space_group": "I4/mmm", "property": "electric field gradients and quadrupole couplings", "method": {"name": "r²SCAN", "program": "dft", "known_error": "In our tests on 74 crystals, none a known magnet or with a U, 83 quadrupole couplings lay typically 10% from the measured ones, but small ones can be far off, and in four salts with nearly degenerate d orbitals Fe's Mössbauer splittings were mostly 1.6 to 3 times too large."}, "notes": ["The gradients are for atoms at rest. Vzz is the tensor's principal value of largest size. A coupling is the size of eQVzz/h, for the isotope's tabulated quadrupole moment Q (Stone, IAEA, INDC(NDS)-0833, 2021).", "Spin–orbit coupling is left out, which can move the gradients at and beside Hf. In our tests it moved some heavy elements' by next to nothing, and Bi's in Bi₂Se₃ by over half.", "The gradients are those of the magnetic state, whose order, uneven filling of the orbitals or slight distortion can give a site a gradient or an asymmetry that the structure's symmetry forbids. Where it makes a site's atoms differ, the largest is given. An NQR line leaves out the hyperfine field of that order, which would split it."], "caution": "Some of these results are doubtful; see the notes after them.", "structure": {"cell": {"a": 3.724, "c": 14.387}, "sites": [["Hf", "4e", 0, 0, 0.1769], ["V", "4c", 0, 0.5, 0], ["Ge", "4e", 0, 0, 0.3709]], "relaxed_in": "r²SCAN", "starting_structure": "a calculated one from the Materials Project"}, "values": {"sites": {"Hf": {"Vzz_1e21_V_per_m2": -9.95, "asymmetry": 0.0, "isotope": "177Hf", "quadrupole_coupling_size_MHz": 811, "highest_NQR_line_MHz": 174}, "V": {"Vzz_1e21_V_per_m2": -1.39, "asymmetry": 0.45, "Vzz_axis": "at right angles to c", "isotope": "51V", "quadrupole_coupling_size_MHz": 1.75, "highest_NQR_line_MHz": 0.368}, "Ge": {"Vzz_1e21_V_per_m2": 0.52, "asymmetry": 0.0, "isotope": "73Ge", "quadrupole_coupling_size_MHz": 2.45, "highest_NQR_line_MHz": 0.409}}}, "ground_state": {"method": "r²SCAN", "program": "dft", "energy_above_hull_meV_per_atom": 0, "magnetic_order": "antiferromagnetic"}, "notes_on_the_results": {"notes": ["By Löwdin's projections, V's d orbitals hold 3.95 electrons, and dxy + dx²−y² − (dxz + dyz)/2 − dz² is −0.08, with z along the axis of Vzz. These counts move charge from anions to cations, so they compare only between sites with like neighbours, and to about 0.03 electron. A positive imbalance makes Vzz more positive, but uneven p orbitals, which aren't counted, often outweigh it.", "At Hf and Ge, a coarser mesh of k-points may change the gradient by up to a quarter, or by 0.04 × 10²¹ V/m² where it is small.", "The remaining notes are on the crystal's structure and ground state.", "Only some starts reach its moments, and DFT often gives such a metal moments that the real one lacks, so this one's may not be real."]}, "run_times": {"this_property": ["r²SCAN single point with electric field gradients, 2 runs (12 atoms, spin-polarised): 19 s (484 k-points) and 32 s (864 k-points) on 16 vCPUs (AMD EPYC).", "r²SCAN single point (12 atoms, 512 k-points, spin-polarised): 30 s on 16 vCPUs (AMD EPYC).", "Together these used 22 vCPU-minutes."]}}